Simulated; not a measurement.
{"formula": "Bi3InSn2Se8", "space_group": "C2/m", "property": "point defect", "of": {"defect": "Zr on In's site"}, "method": {"name": "HSE06 supercell at one k-point, with the atoms held where r²SCAN+rVV10 left them after a search in PBEsol, and corrected for its size", "program": "VASP 6.6.1, with our DFT code for the band gap and the permittivities, and pydefect 0.10.1 for the correction", "known_error": "Twenty donors' levels were 0.13 eV from measured ones on average, but the eight deeper than 0.1 eV were 0.3 off and the worst 1.2."}, "notes": ["Charges from +1 to −1 were calculated, in a supercell of 70 atoms whose images lie 12.4 Å apart. There, at one mean-value k-point, away from Γ, VASP relaxed ten defect structures with PBEsol, and then, with r²SCAN+rVV10, the best at each charge that the defect held. A relaxation stops, often at its first step in the second functional, once it is predicted to gain under 4 meV more in the first or 8 meV in the second, and that gain is counted. One that runs out of steps may have up to 50 meV left. The size correction (after Kumagai and Oba) uses a static permittivity of 26 to 69 by axis.", "Only the nearest neighbours are listed, so longer bonds may be left out.", "A shallow level's depth isn't the hybrid's own, since the model takes its mass and permittivity from the study in r²SCAN.", "The remaining notes are on the crystal's structure and ground state.", "Without spin–orbit coupling, the gap in r²SCAN+rVV10 of a compound of Pb, Bi or Po can be far wider than the real one, as it is in PbTe and Bi₂Te₃.", "With spin–orbit coupling a gap in r²SCAN+rVV10 is usually too narrow, so it needn't be nearer the real one than the gap without."], "caution": "Some of these results are doubtful; see the notes after them.", "structure": {"cell": {"a": 13.636, "b": 4.123, "c": 15.429, "beta": 114.09}, "sites": [["Bi", "2a", 0, 0, 0], ["Bi", "4i", 0.3495, 0, 0.1396], ["In", "2d", 0, 0.5, 0.5], ["Sn", "4i", 0.2819, 0, 0.6428], ["Se", "4i", 0.0028, 0, 0.1918], ["Se", "4i", 0.1184, 0, 0.4648], ["Se", "4i", 0.3354, 0, 0.9365], ["Se", "4i", 0.3397, 0, 0.3209]], "relaxed_in": "r²SCAN+rVV10", "starting_structure": "a calculated one from the Open Quantum Materials Database"}, "values": {"host_band_gap_eV": 0.65, "stable_charges": [1, 0], "transition_levels": [{"charges": "+1/0", "above_valence_band_eV": 0.65, "below_conduction_band_eV": 0.0, "kind": "shallow donor"}]}, "ground_state": {"method": "r²SCAN+rVV10", "program": "our DFT code", "energy_above_hull_meV_per_atom": 8, "magnetic_order": "none"}, "notes_on_the_results": {"notes": ["VASP then ran HSE06 on two of the defect's structures and on the perfect cell, with the atoms held. Those are the states that were stable in r²SCAN or might become so, with any other spin that lay lowest in PBEsol but that neither of the two could hold, and the hybrid hasn't tested any other charge. The valence-band top is the perfect cell's highest level, moved by r²SCAN's step from its k-point to the true top, and the gap of 0.7 eV is HSE06's by our DFT code. Spin–orbit coupling is left out, and may narrow that gap by up to about 1 eV.", "As the Fermi level rises through the gap, the defect's charge goes from +1 to 0. (+1/0) is shallow: no deeper state of its electron was found, and a hydrogen-like model with a calculated band mass of 0.18 free-electron masses binds it by under 0.01 eV. No negative state was found to be stable in the gap.", "Counting from the valence-band top, the study from r²SCAN+rVV10's energies, in the same gap, has (+1/0) shallow, under 0.01 eV from the conduction-band bottom by a hydrogen-like model.", "At a charge of +1, it has 6 Se at 2.71 to 2.75 Å, where In had 6 Se at 2.74 to 2.80 Å.", "In HSE06 some of the charge is in a band at a charge of 0, so that state is left out.", "Where Zr has a partly filled d or f shell, its levels are less sure, since its structures and spins come from semilocal functionals, and a hybrid too can misplace such a shell. At a charge of −1 the extra electrons spread widely from each of the search's usual starting structures that settled in PBEsol, whose conduction band lies too low. So four distorted starting structures were relaxed again at a k-point where that band lies 0.22 eV higher. None gave a settled structure with those electrons localised in the gap. A DX centre isn't ruled out.", "These further numbers aren't settled. A state at a charge of 0 isn't counted, since some of the charge is in a band. If it is counted, then by HSE06's own states, at +1 and 0, (+1/0) lies 0.54 eV inside the conduction band. The energy of so spread an electron depends on the cell. At its one k-point, the perfect crystal's lowest empty level lies 0.64 eV above the conduction-band bottom, and the electron gains up to 0.07 eV by exchange with itself.", "The remaining notes are on the crystal's structure and ground state.", "Spin–orbit coupling takes the ground state's density of states at the Fermi level from 0.00 to 0.03 per eV per atom."]}, "run_times": {"this_property": ["Our DFT code, r²SCAN single point (14 atoms, 36 k-points): 12 s on 4 vCPUs (AMD EPYC).", "Our DFT code, r²SCAN single point (14 atoms, 135 k-points): 10 s on 16 vCPUs (Intel Xeon).", "Our DFT code, r²SCAN single point with band energies, 3 runs (14 atoms, 80 k-points): from 26 s (bands at 10 k-points) to 75 s (bands at 98 k-points) on 4 vCPUs (Intel Xeon), summing to 2.2 min.", "Our DFT code, r²SCAN single point with band energies, 3 runs (14 atoms): from 7 s (64 k-points, bands at 4 k-points) to 15 s (80 k-points, bands at 10 k-points) on 16 vCPUs, summing to 32 s.", "Our DFT code, HSE06 single point with band energies (14 atoms, 40 k-points, bands at 4 k-points): 3.2 min on 32 vCPUs (AMD EPYC).", "Our DFT code, r²SCAN DFPT Γ-point phonons, permittivity and Born charges with their ground state (14 atoms, 135 k-points, 270-point k-mesh for the density and further k-points of its own for the field's response): 5.9 min on 16 vCPUs (AMD EPYC).", "pydefect, finite-size charge corrections, 11 runs: 2 to 4 s each on 4 vCPUs (AMD EPYC), summing to 26 s.", "Its runs, timed or not, include those on the perfect crystal, and the semilocal search for the defect's structures."]}}